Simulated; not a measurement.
{"formula": "Mn3SnO8", "space_group": "R-3m", "property": "magnetic ordering temperature, exchange couplings and magnons", "method": {"name": "r²SCAN+U (U = 1.7 eV on Mn) fit to collinear orders' energies, with a classical Monte Carlo", "program": "The DFT code and UppASD 6.0.2", "known_error": "On oxides and fluorides with a U it was mostly too low, and came within a quarter of the measured ordering temperature for 7 of 9 in our first test but only 1 of 11 in a second, where it gave 0.1 to 2 times the measured one, and it was far too high for a ferromagnetic iodide."}, "notes": ["The couplings are from the energies of collinear orders, with the relaxed crystal held. 14 runs were made, in cells of up to 24 atoms. The k-meshes have 32 to 64 points.", "The magnons are from linear spin-wave theory without anisotropy.", "The Curie–Weiss temperature is much rougher than an ordering temperature, and can have the wrong sign where couplings compete.", "A coupling's neighbours are the number of such pairs that an atom of its first site has, on average.", "With the same couplings, quantum spins S would have mean-field and Curie–Weiss temperatures (S + 1)/S times as large as these classical ones.", "With a U the couplings and magnons may still be too strong. Classical spins order too low, which can hide that in the temperature.", "The values leave out spin–orbit coupling.", "The remaining notes are on the crystal's structure and ground state.", "In our tests on oxides, the gap in r²SCAN with a U missed measured ones by 0.5 eV on average, and was about as often too wide as too narrow.", "r²SCAN+U can choose the wrong magnetic order, or give one to a crystal that really has none."], "values": {"neel_temperature_K": 66, "mean_field_temperature_K": 123, "curie_weiss_temperature_K": 95, "model_keeps_the_order": true, "magnon_bandwidth_meV": 37, "fastest_magnon_speed_km_per_s": 1.8, "slowest_magnon_speed_km_per_s": 1.4, "mean_spins_with_what_they_induce_μB": {"Mn": 3.0}, "chief_couplings": [{"pair": "Mn–Mn", "distance_Å": 2.85, "neighbours": 4, "spins": "parallel", "J_meV": 8.3}, {"pair": "Mn–Mn", "distance_Å": 4.94, "neighbours": 4, "spins": "parallel", "J_meV": 0.39}, {"pair": "Mn–Mn", "distance_Å": 5.32, "neighbours": 4, "spins": "opposed", "J_meV": -0.8}, {"pair": "Mn–Mn", "distance_Å": 5.7, "neighbours": 4, "spins": "parallel", "J_meV": -1.5}, {"pair": "Mn–Mn", "distance_Å": 5.7, "neighbours": 2, "spins": "parallel", "J_meV": -0.14}, {"pair": "Mn–Mn", "distance_Å": 6.04, "neighbours": 2, "spins": "opposed", "J_meV": -0.23}]}, "structure": {"cell": {"a": 5.705, "c": 15.181}, "sites": [["Mn", "9d", 0.5, 0, 0.5], ["Sn", "3a", 0, 0, 0], ["O", "6c", 0, 0, 0.2305], ["O", "18h", 0.1519, 0.8481, 0.0953]], "relaxed_in": "r²SCAN+U (U = 1.7 eV on Mn)", "starting_structure": "a calculated one from the Alexandria database"}, "ground_state": {"method": "r²SCAN+U", "program": "dft", "energy_above_hull_meV_per_atom": 143, "magnetic_order": "antiferromagnetic"}, "notes_on_the_results": {"notes": ["They are fitted to E = −Σ J e·e over pairs of unit vectors, so a positive J favours parallel spins. There are 7 couplings, out to 6.0 Å, which take in those of longer bonds. Of the couplings, 1 is too small to tell from none, and taken as none. The fit misses the energies by 0.07 meV per spin, where those energies span 25 meV per spin.", "All of one atom's couplings add up to: Mn +31.7 meV. In such a sum each counts as positive where it favours this order. In the model, parallel spins lie 3.5 meV per spin above this order, with the structure held.", "In the model this order is stable against every small turn, so no spiral, canting or other order lies lower.", "The remaining notes are on the crystal's structure and ground state.", "Another structure of this formula, one from the Materials Project in space group P6_3mc, lies 78 meV per atom below the crystal."]}, "run_times": {"this_property": ["r²SCAN+U single point, 12 runs (spin-polarised): from 13 s (12 atoms, 4×4×4 k-mesh) to 46 s (24 atoms, 36 k-points) on 4 vCPUs (Intel Xeon), summing to 6.6 min.", "r²SCAN+U single point, 2 runs (24 atoms, spin-polarised): 14 s (36 k-points) and 21 s (32 k-points) on 16 vCPUs (Intel Xeon).", "UppASD, classical Heisenberg Monte Carlo temperature scan with the model's ground state and spin waves (6 spins and 60 couplings per cell, supercells of some thousands of spins): 19 s on 16 vCPUs (AMD EPYC).", "Together these used 41 vCPU-minutes."]}}